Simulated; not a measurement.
{"formula": "MnP4", "space_group": "Cc", "property": "point defect", "of": {"defect": "interstitial H"}, "method": {"name": "r²SCAN supercell at one k-point, searched from several starting structures in PBEsol, corrected for its size, and set against HSE06's band edges", "program": "VASP 6.6.1, with our DFT code for the band edges and the permittivity, our DFT code for the search for higher spins, and pydefect 0.10.1 for the correction", "known_error": "Hydrogen's levels were 0.07 eV from measured ones on average in eight semiconductors; formation energies were 0.5 eV off for Schottky and Frenkel pairs, nearly all in halides, and a like calculation of neutral oxygen vacancies was 0.8 eV off."}, "notes": ["Charges from +1 to −1 were calculated, in a supercell of 80 atoms whose images lie 10.2 Å apart. There, at one mean-value k-point, away from Γ, VASP relaxed 14 defect structures with PBEsol, and then, with r²SCAN, the best at each charge that the defect held. A relaxation stops, often at its first step in the second functional, once it is predicted to gain under 4 meV more in the first or 8 meV in the second, and that gain is counted. One that runs out of steps may have up to 50 meV left. The size correction (after Kumagai and Oba) uses a static permittivity of 20 to 23 by axis.", "H₂ is taken as no richer than at 1000 K and 1 bar, and all else is at 0 K."], "caution": "Some of these results are doubtful; see the notes after them.", "structure": {"cell": {"a": 5.096, "b": 10.503, "c": 10.859, "beta": 93.82}, "sites": [["Mn", "4a", 0, 0.1, 0], ["Mn", "4a", 0.2184, 0.2278, 0.2217], ["P", "4a", 0.0186, 0.1156, 0.7875], ["P", "4a", 0.0303, 0.4183, 0.7624], ["P", "4a", 0.1873, 0.4498, 0.9573], ["P", "4a", 0.1951, 0.2467, 0.4405], ["P", "4a", 0.2885, 0.0555, 0.5215], ["P", "4a", 0.3033, 0.2533, 0.021], ["P", "4a", 0.4135, 0.1199, 0.7113], ["P", "4a", 0.425, 0.4276, 0.6966]], "relaxed_in": "r²SCAN", "starting_structure": "a calculated one from the Materials Project"}, "values": {"host_band_gap_eV": 1.72, "stable_charges": [1, 0, -1], "transition_levels": [{"charges": "+1/0", "above_valence_band_eV": 1.08, "below_conduction_band_eV": 0.64}, {"charges": "0/-1", "above_valence_band_eV": 1.31, "below_conduction_band_eV": 0.41}], "formation_energy_with_fermi_level_at_valence_band_top_eV": {"+1": 0.58, "0": 1.67, "-1": 2.98}, "formation_energy_with_fermi_level_in_mid_gap_eV": 1.44, "growth_for_these_energies": {"favours_the_defect": "most", "chemical_potentials_from_elements_at_0_K_eV": {"H": -0.71}, "in_equilibrium_with": ["H₂ gas at 1000 K and 1 bar"]}, "unpaired_electrons": {"+1": 0, "0": 1, "-1": 2}, "capture_of_a_carrier": {"charge_before": 0, "captures": "hole", "zero_phonon_line_eV": 1.08, "relaxation_energy_eV": null, "mean_phonon_energy_meV": null, "huang_rhys_factor": null, "classical_barrier_to_nonradiative_capture_eV": null, "emission_peak_if_radiative_eV": null, "emission_width_at_300_K_eV": null}}, "ground_state": {"method": "r²SCAN", "program": "our DFT code", "energy_above_hull_meV_per_atom": 0, "magnetic_order": "none"}, "notes_on_the_results": {"notes": ["Aligned by the mean electrostatic potential, HSE06's valence-band top lies 0.72 eV below r²SCAN's, and its conduction-band bottom 0.25 eV above r²SCAN's, whose gap is 0.75 eV with the supercell's settings. Unless it is said below, a deep level stays put while those edges move, so its depth changes by that edge's shift.", "At a charge of +1, it has 1 Mn at 1.50 Å and 1 P at 1.78 Å. At a charge of 0, with one unpaired electron and 81% of the atoms' spin on two Mn, it has 1 Mn at 1.51 Å. At a charge of −1, with two unpaired electrons and 83% of the atoms' spin on four Mn, it has 1 Mn at 1.54 Å and 2 P at 1.85 Å.", "Where a closed shell's last filled and first empty orbitals lay close in energy and were at least partly localised, our DFT code relaxed it in r²SCAN both without spin and as a triplet. For the charge of −1, where they lay 0.42 eV apart, the triplet was then relaxed in VASP too, and there it lies 0.23 eV lower than the closed shell, and so takes its place. No state with opposed spins and no net moment was sought.", "At a charge of 0 the defect can capture a hole from the valence-band top, which frees 1.08 eV. The energy that the atoms then give to phonons is uncertain, since before they move the captured carrier may lie partly in a band, so it isn't given, and nor is what follows from it. Any error in HSE06's gap passes into these energies.", "In r²SCAN the lowest state at a charge of −1 came from the proton's own structure, and lies 0.54 eV below the best from the other starting structures. From +1 to that state the H stays bonded to Mn, and one Mn–Mn bond lengthens from 2.90 to 3.16 Å.", "The charge 0 is stable by only 0.11 eV, which is within this method's error, so it may not be stable at all. Each charge's spin was chosen at a k-point that splits degenerate levels, and in PBEsol unless another came close there or a triplet was run as above, so a higher one may be the true one. Only its likeliest places were calculated, so a lower one may have been missed. Only the nearest neighbours are listed, so longer bonds may be left out.", "Another form of this crystal is 1 meV per atom lower, so this one may be unstable to a distortion that this supercell can't hold.", "The remaining notes are on the crystal's structure and ground state.", "At its size, the gap in r²SCAN is typically 20 to 40% too narrow, by our tests, and can be under half the real one."]}, "run_times": {"this_property": ["Our DFT code, r²SCAN single point (20 atoms, 40 k-points): 15 s on 4 vCPUs (Intel Xeon 6975P-C).", "Our DFT code, HSE06 single point with band energies (20 atoms, 75 k-points, bands at 4 k-points): 14 min on 16 vCPUs (Intel Xeon).", "Our DFT code, r²SCAN single point with band energies (20 atoms, 75 k-points, bands at 4 k-points): 18 s on 4 vCPUs (Intel Xeon 6975P-C).", "Our DFT code, r²SCAN DFPT Γ-point phonons, permittivity and Born charges with their ground state (20 atoms, 144 k-points, further k-points of its own for the field's response): 8 s on one H100 GPU.", "pydefect, finite-size charge corrections, 19 runs: 2 to 4 s each on 4 vCPUs (AMD EPYC), summing to 55 s.", "Our DFT code, r²SCAN relaxation of a supercell's atoms, to compare its spins, 2 runs (81 atoms, 1 k-point): 2.1 min (3 steps) and 15 min (spin-polarised, 5 steps) on 4 vCPUs (Intel Xeon).", "Its runs, timed or not, include those on the perfect crystal, and any on an element, but not those behind its hull of competing phases."]}}